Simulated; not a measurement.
{"formula": "Ag3CuS2", "space_group": "I4_1/amd", "property": "relaxed structure and ground state", "method": {"name": "PBE", "program": "VASP 6.6.1", "in_general": "The crystal is relaxed with density functional theory in VASP, a plane-wave PAW code, using PBE, a GGA functional, with spin. DFT starts from a learned potential's guess (PET-MAD or PET-OMat) where that lies near the starting structure, and from the starting structure too where the guess goes far. A few collinear magnetic orders are tried wherever a moment survives, and the relaxation keeps the starting symmetry unless such an order lowers it. All this is at 0 K, for perfectly ordered crystals, without zero-point energy, spin–orbit coupling, a Hubbard U or long-range dispersion forces. VASP gives the energies, forces and stresses, and our own optimiser moves the atoms and the cell, with the stress corrected for the finite cutoff."}, "structure": {"origin_choice": 2, "cell": {"a": 8.909, "c": 11.647}, "sites": [["Ag", "8c", 0, 0, 0], ["Ag", "16g", 0.3135, 0.5635, 0.875], ["Cu", "8e", 0, 0.25, 0.2218], ["S", "16h", 0, 0.0057, 0.2135]], "relaxed_in": "PBE", "starting_structure": "a measured one from the Crystallography Open Database", "before_relaxation": {"space_group": "I4_1/amd", "origin_choice": 2, "cell": {"a": 8.671, "c": 11.757}, "sites": [["Ag", "8c", 0, 0, 0], ["Ag", "16g", 0.3119, 0.5619, 0.875], ["Cu", "8e", 0, 0.25, 0.2153], ["S", "16h", 0, 0.001, 0.2125]]}}, "values": {"volume_Å3_per_atom": 19.26, "density_g_per_cm3": 6.49, "formation_energy_eV_per_atom": -0.05, "band_gap_eV": 0.24, "least_direct_gap_eV": 0.24, "magnetic_order": "none"}, "measured": ["Measured at an unlisted temperature: a = 8.671 Å and c = 11.757 Å (Baker et al., Australian Journal of Chemistry, 1992; COD 9012598). The relaxed volume is 4.6% larger. In the measured cell, the relaxed fractional coordinates put every atom within 0.08 Å of its measured place."], "notes_on_the_results": {"notes": ["Relaxed Ag₃CuS₂: space group I4_1/amd, 24 atoms in the primitive cell, 19.26 Å³ per atom, 6.49 g/cm³", "Neighbours: Ag1 has 6 S (2 at 2.49 and 4 at 3.21 Å, the nearest two 180° apart) and 4 Ag at 3.20 Å. Ag2 has 4 S (2 at 2.56 and 2 at 3.02 Å, the nearest two 143° apart), 2 Cu at 2.95 Å and 6 Ag (2 at 3.12, 2 at 3.20 and 2 at 3.32 Å). Cu has 2 S at 2.18 Å (175° apart) and 4 Ag at 2.95 Å. S has 1 Cu at 2.18 Å and 7 Ag (3 at 2.49 to 2.56 and 4 at 3.02 to 3.21 Å). The shortest Cu–Cu distance is 3.57 Å.", "Formation energy: −0.050 eV per atom, from fcc Ag (space group Fm-3m), fcc Cu (space group Fm-3m) and orthorhombic S₈ (space group Fddd).", "Magnetism: no moments survive from a start with parallel spins.", "Band gap (PBE): 0.24 eV, direct, at Γ."]}, "run_times": {"this_calculation": ["VASP, PBE single point, 3 runs (24 atoms): from 2.9 min (75 k-points) to 3.7 min (4×4×4 k-mesh) on 32 vCPUs (AMD EPYC), summing to 10 min.", "The learned potential PET-OMat, finite-difference Hessian to precondition DFT's relaxation (24 atoms): 11 s on 4 vCPUs (AMD EPYC).", "VASP, PBE relaxation (24 atoms, 3×3×3 k-mesh, 3 steps): 4.0 min on 32 vCPUs (AMD EPYC).", "VASP, PBE single point with band energies (24 atoms, 75 k-points, bands at 62 k-points): 12 min on 32 vCPUs (AMD EPYC).", "Together these used 14 vCPU-hours."]}}